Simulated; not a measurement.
{"property": "core-level binding energies and their shifts (XPS)", "surface": "bare TiN(100)", "species": "What this step leaves on the surface.", "step": "Further dissociation, on bare TiN(100): first AlMe₃ monomer dissociates at its bond to Me; and in this step the fragment gives Me to the face", "equation": "AlMe₂* → AlMe* + Me*", "notation": "A star marks what is bound to the surface. Me is methyl.", "molecules": ["AlMe₃, trimethylaluminium (TMA)"], "structure_from": "r²SCAN+rVV10 in our DFT code relaxed it, after a search with a learned potential. In that functional the step's energy is +0.88 eV, where a negative one is downhill. That doesn't show that the step occurs, and the product may have lower forms.", "series": ["Core levels after a step on several surfaces: first AlMe₃ monomer dissociates at its bond to Me; and in this step the fragment gives Me to the face, changing the surface", "Core levels after a step on bare TiN(100): first MMe₃ dissociates at its bond to Me; and in this step the fragment gives Me to the face, changing the central atom M", "Core levels after a step on bare TiN(100): AlMe₃ monomer loses one Me after another, the first as it arrives from the gas, changing the number of ligands already lost"], "slab": "The slab was cut from the bulk crystal, with 4 atomic layers. The lowest 2 are held at the bulk's places. Here its cell has 52 Ti, 52 N, Al, 3 C and 9 H in all, on 1.16 nm², which makes 0.86 of the added species per nm².", "definition": "A binding energy is the energy that takes one electron out of that atom's core shell, with the other electrons relaxed and the nuclei held, as in the main line of an X-ray photoelectron spectrum (XPS). It counts from the Fermi level. For a shift from a gas, the clean face's work function is added. A shift is this line less the other, so that a positive one is a higher binding energy. Its initial-state part is the change in the depth of the shell's Kohn–Sham level without a hole, and its final-state part is the rest, which is negative where the hole is better screened. Satellites, multiplets and vibrations are left out.", "method": "Plane-wave PAW DFT in VASP 6.6.1, in r²SCAN, RPBE and PBEsol, all on that one structure, with a cutoff of 450 eV, real-space projectors, Gaussian smearing of 0.15 eV, a Γ-centred 3×3 mesh, and the Coulomb kernel cut off across the vacuum. The PAW files are Ti_sv, N_GW, Al_GW, C and H. Each energy is the difference of two self-consistent total energies, with and without the hole (ΔSCF). The hole is spherical and has no spin, and the rest of the core is frozen. The runs have no spin. The electron goes to the Fermi level. Our own classical correction, for a charge and its mirror image with the calculated dipole, takes out the repulsion of the hole's periodic images. Charges are Bader's, from critic2, and count the hole's own. They're only a rough guide to a shift, since a hole makes its atom's basin swell, and the border between two atoms of one element moves easily. So a species' gain of Bader electrons overstates what the hole draws from the slab, most of all where its atom is bonded to the surface. A bond here is a distance within about 0.4 Å of the sum of two covalent radii. For H that is 0.3 Å, so a line's fragment may be named without an H that bridges to the surface.", "scale": "The calculation gives only differences, so each functional is made to match one measured line of each element, which no shift depends on: Al 2p3/2 at 72.7 eV from the Fermi level in aluminium (as given by Preobrajenski et al., 2021); C 1s at 290.84 eV in CH4 gas (as given by Wang and Chong, 2025); Ti 2p3/2 at 453.8 eV from the Fermi level in titanium (as given by the X-Ray Data Booklet); N 1s at 405.52 eV in NH3 gas (as given by Jana and Herbert, 2023).", "known_errors": "Our lab check was on faces of metals, clean and with atoms or small molecules. r²SCAN missed 19 measured shifts of the substrate's own top atoms by 0.07 eV on average, or 20% of their mean size (RPBE by 0.06 eV and PBEsol by 0.06 eV), and by 0.1 at most, and had the right sign in 15 of the 15 of 0.2 eV or more. It missed 34 binding energies by 0.20 eV on average, or 0.05% (RPBE by 0.26 eV and PBEsol by 0.27 eV), and by 0.7 at most. In a change of those from one species or surface to another it missed by 0.29 eV, or 23% of the changes' mean size. That met our own marks. It had no case like this one, with such a species on this sort of substrate, so these values' errors may be larger. The scale of Al and Ti is set in a metallic crystal, and carries over to other materials less well. On such scales r²SCAN's binding energies of gases were off from measurements by -0.1 to +0.1 eV for Sn, -1.2 to -0.3 eV for Ti, -1.1 to -0.3 eV for Cr, +0.3 to +0.4 eV for Fe and +0.2 to +0.9 eV for Co (at most 0.3%), and no other element was tested. A distance between such a line and another element's has that error too, and shifts between like compounds should be surer. On the molecules by which we chose the PAW files, r²SCAN's shifts differed on average from those of all-electron PySCF, whose whole core relaxes, by 0.15 eV for Al (6%; 6 molecules; 0.09 eV in the final-state part alone), 0.05 eV for C (1%; 10 molecules; 0.03 eV in the final-state part alone), 0.09 eV for Ti (3%; 3 molecules; 0.10 eV in the final-state part alone) and 0.04 eV for N (1%; 8 molecules; 0.02 eV in the final-state part alone). In tests on Al, Cu or Ru, a line moved by 0.02 eV on average and 0.07 at most with the holes twice as far apart, at the same coverage (6 holes, in PBEsol); by 0.01 eV on average and 0.02 at most with a finer k-mesh (6 holes, in PBEsol); by 0.04 eV on average and 0.14 at most with a cutoff of 600 eV and exact projectors (6 holes, in r²SCAN). At the top of a tall species the holes' distance moved one by 0.11 eV. No thicker slab of a metal was tested. No shift of a surface species from a free molecule was checked against measurements, and such a one also has the error of the face's vacuum level. The lines are for this coverage, and include the field of the species in the other cells. In three PBEsol tests outside metals, a quarter of the coverage moved a line by 0.14 to 0.37 eV, or 14 to 27% of the species' change to the vacuum level. A line also depends on its structure: bonds 0.02 Å shorter moved one molecule's Hf 4f by 0.22 eV.", "doubts_on_the_structure": ["The program warned of the electronic state or energy of the path's end (density in vacuum)."], "substrate": {"about": "Its own lines are of a hole in a supercell of 128 atoms of the bulk crystal, at the slab's calculated lattice. The scales' crystals have lattices of their own, so even a pure metal's line can differ a little from the one that sets its scale.", "binding_energy_eV": {"Ti 2p3/2": {"r²SCAN": 454.73, "RPBE": 454.75, "PBEsol": 454.76}, "N 1s": {"r²SCAN": 397.22, "RPBE": 397.22, "PBEsol": 397.43}}, "clean_face's_work_function_eV": {"r²SCAN": 2.71, "RPBE": 2.63, "PBEsol": 2.91}, "work_function_with_the_species_in_r²SCAN_eV": 3.8}, "lines": [{"line": "Al 2p3/2", "atom": "Al1", "which_is": "Al in CH3Al, bonded to C, and to N of the surface", "atoms_like_it_with_itself": 1, "bond_lengths_ang": {"C": [2.03], "surface N": [1.93]}, "height_over_the_clean_face's_outermost_heavy_atom_ang": 1.9, "binding_energy_eV": {"r²SCAN": 72.29, "RPBE": 72.36, "PBEsol": 72.43}, "shifts": [{"from": "free AlMe3's Al bonded to 3 C", "eV": {"r²SCAN": -4.35, "RPBE": -4.3, "PBEsol": -3.98}, "initial-state_part_in_r²SCAN_eV": -0.54, "final-state_part_in_r²SCAN_eV": -3.81}], "in_r²SCAN": {"bader_charge_without_and_with_the_hole_e": [0.98, 0.62], "species'_gain_of_bader_electrons_with_the_hole": 1.21, "correction_for_the_hole's_images_already_included_eV": 0.0}}, {"line": "C 1s", "atom": "C2", "which_is": "C in CH3, bonded to 3 H, and to Ti of the surface", "atoms_like_it_with_itself": 2, "bond_lengths_ang": {"H": [1.09, 1.1, 1.1], "surface Ti": [2.14]}, "height_over_the_clean_face's_outermost_heavy_atom_ang": 2.3, "binding_energy_eV": {"r²SCAN": 282.87, "RPBE": 282.87, "PBEsol": 282.87}, "shifts": [{"from": "free AlMe3's C bonded to 3 H and Al", "eV": {"r²SCAN": -3.87, "RPBE": -3.94, "PBEsol": -3.77}, "initial-state_part_in_r²SCAN_eV": -1.3, "final-state_part_in_r²SCAN_eV": -2.57}], "in_r²SCAN": {"bader_charge_without_and_with_the_hole_e": [-0.44, -1.21], "species'_gain_of_bader_electrons_with_the_hole": 0.6, "range_of_the_like_atoms'_initial-state_shifts_from_this_one_eV": [0.0, 0.06], "correction_for_the_hole's_images_already_included_eV": -0.04}}, {"line": "C 1s", "atom": "C3", "which_is": "C in CH3Al, bonded to 3 H and Al, and to Ti of the surface", "atoms_like_it_with_itself": 1, "bond_lengths_ang": {"H": [1.09, 1.1, 1.1], "Al": [2.03], "surface Ti": [2.65]}, "height_over_the_clean_face's_outermost_heavy_atom_ang": 2.5, "binding_energy_eV": {"r²SCAN": 283.95, "RPBE": 283.93, "PBEsol": 283.99}, "shifts": [{"from": "free AlMe3's C bonded to 3 H and Al", "eV": {"r²SCAN": -2.8, "RPBE": -2.88, "PBEsol": -2.65}, "initial-state_part_in_r²SCAN_eV": -0.1, "final-state_part_in_r²SCAN_eV": -2.7}], "in_r²SCAN": {"bader_charge_without_and_with_the_hole_e": [-0.8, -1.36], "species'_gain_of_bader_electrons_with_the_hole": 0.66, "correction_for_the_hole's_images_already_included_eV": -0.02}}, {"line": "Ti 2p3/2", "atom": "Ti4", "which_is": "surface Ti bonded to 5 N and H, and to C of the species", "atoms_like_it_with_itself": 1, "bond_lengths_ang": {"N": [2.07, 2.07, 2.12, 2.13, 2.13], "H": [2.2], "species C": [2.65]}, "height_over_the_clean_face's_outermost_heavy_atom_ang": -0.1, "binding_energy_eV": {"r²SCAN": 454.93, "RPBE": 454.92, "PBEsol": 454.92}, "shifts": [{"from": "the substrate's own line", "eV": {"r²SCAN": 0.2, "RPBE": 0.17, "PBEsol": 0.16}, "initial-state_part_in_r²SCAN_eV": 0.3, "final-state_part_in_r²SCAN_eV": -0.1}], "in_r²SCAN": {"bader_charge_without_and_with_the_hole_e": [1.85, 1.48], "correction_for_the_hole's_images_already_included_eV": 0.0}}, {"line": "N 1s", "atom": "N5", "which_is": "surface N bonded to 5 Ti, and to Al of the species", "atoms_like_it_with_itself": 1, "bond_lengths_ang": {"Ti": [2.03, 2.12, 2.17, 2.2, 2.2], "species Al": [1.93]}, "height_over_the_clean_face's_outermost_heavy_atom_ang": -0.1, "binding_energy_eV": {"r²SCAN": 397.12, "RPBE": 397.12, "PBEsol": 397.34}, "shifts": [{"from": "the substrate's own line", "eV": {"r²SCAN": -0.1, "RPBE": -0.1, "PBEsol": -0.09}, "initial-state_part_in_r²SCAN_eV": -0.12, "final-state_part_in_r²SCAN_eV": 0.02}], "in_r²SCAN": {"bader_charge_without_and_with_the_hole_e": [-2.09, -1.68], "correction_for_the_hole's_images_already_included_eV": 0.0}}, {"line": "Ti 2p3/2", "atom": "Ti6", "which_is": "surface Ti bonded to 5 N, and to C of the species", "atoms_like_it_with_itself": 2, "bond_lengths_ang": {"N": [2.11, 2.12, 2.12, 2.14, 2.28], "species C": [2.15]}, "height_over_the_clean_face's_outermost_heavy_atom_ang": 0.1, "binding_energy_eV": {"r²SCAN": 455.15, "RPBE": 455.05, "PBEsol": 455.02}, "shifts": [{"from": "the substrate's own line", "eV": {"r²SCAN": 0.42, "RPBE": 0.3, "PBEsol": 0.26}, "initial-state_part_in_r²SCAN_eV": 0.33, "final-state_part_in_r²SCAN_eV": 0.09}], "in_r²SCAN": {"bader_charge_without_and_with_the_hole_e": [1.93, 1.55], "correction_for_the_hole's_images_already_included_eV": 0.0}}], "agreement_of_the_functionals": {"shifts_whose_sign_they_agree_on": 5, "shifts_whose_sign_they_disagree_on": 0, "other_shifts_within_0.1_eV_of_zero_in_one_or_more": 1, "their_mean_span": "0.16 eV, or 8% of the shifts' mean size"}, "clean_face's_top_atoms'_binding_energies_in_r²SCAN_eV": ["N bonded to 5 Ti, 0.0 Å deep: 396.83", "Ti bonded to 5 N, 0.2 Å deep: 454.80", "N bonded to 6 Ti, 2.2 Å deep: 397.44", "Ti bonded to 6 N, 2.2 Å deep: 454.55"], "structure": {"about": "In Å, with z along the outward normal. The atoms with lines are numbered, and the rest of the species and the slab's nearest atoms follow.", "cell_ang": [[10.77, 0.0, 0.0], [0.0, 10.77, 0.0], [0.0, 0.0, 20.0]], "atoms": ["Al1 0.00 0.00 0.00", "C2 -7.92 -3.68 0.44", "C3 -1.91 -0.07 0.69", "Ti4 -2.24 -0.36 -1.92", "N5 -0.16 0.06 -1.92", "Ti6 -3.85 -2.86 -1.71", "C -3.93 -2.97 0.43", "H -4.44 -2.11 0.87", "H -2.92 -3.01 0.86", "H -4.47 -3.87 0.75", "H -7.87 -2.66 0.82", "H -8.82 -4.15 0.85", "H -7.05 -4.22 0.82", "H -1.82 -0.71 1.57", "H -2.19 0.93 1.05", "H -2.81 -0.48 0.20", "Ti -0.12 0.05 -3.95", "N -2.19 -0.36 -3.98", "N -4.27 -0.76 -1.87", "N -3.43 -4.92 -1.89", "N -5.92 -3.26 -1.91", "N -1.78 -2.44 -1.88", "N -2.62 1.73 -1.88", "Ti -7.96 -3.68 -1.70", "Ti -0.52 2.20 -1.98", "Ti 0.34 -2.07 -1.96", "Ti 2.00 0.49 -1.90", "N -3.85 -2.84 -4.00", "Ti -4.24 -0.80 -4.01", "Ti -1.80 -2.41 -3.99", "N -0.53 2.14 -3.99", "Ti -2.60 1.70 -4.01", "N 0.29 -2.01 -3.98", "N 1.95 0.47 -3.97", "N 2.39 -1.61 -1.92", "Ti -1.38 -4.50 -2.01", "Ti -4.70 1.32 -2.01", "Ti -5.50 -5.33 -2.01", "Ti -6.33 -1.19 -2.00", "N 0.71 -4.09 -1.88"]}, "run_times": ["the ground state of a slab in VASP, in PBEsol and then RPBE and then r²SCAN (117 atoms): 2,443 s on 16 vCPUs (Intel Xeon).", "a core hole of a slab in VASP, in PBEsol and then RPBE and then r²SCAN, 6 runs (117 atoms): 2,352 to 3,844 s each on 16 vCPUs (AMD EPYC, Intel Xeon)."]}